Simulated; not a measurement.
{"film": "Mo", "face": "Mo(110)", "precursor": "MoO2F2", "co_reactants": ["N2H4"], "about": "A calculated cycle of thermal atomic layer deposition (ALD), in growth on one face of the film itself, so it says nothing of nucleation on another material. Its values are calculated, and use a measurement only where they say so. The precursor and the process may never have been tried, and volatility wasn't calculated. * marks an adsorbed species, (g) a gas and (s) a solid. Formulas show which atoms are joined, and no multiple bonds.", "caveat": "In rev-vdW-DF2's tests of this slab with Cl, CO and an adatom, a finer k-mesh than the energies' moved an energy of adsorption by up to 0.03 eV (1.5%), a wider cell (where the site was the same) by 0.02 eV (0.8%), and more held layers by 0.02 eV (0.9%), where the percentages are of those energies' mean size.", "series": ["Thermal ALD on Mo(110) with N2H4, in which the metal's precursor changes", "Thermal ALD on Mo(110) from MoO2F2, in which the co-reactant changes", "Thermal ALD from MoO2F2 and N2H4, in which the film or its face changes"], "conditions": "MoO2F2 at 10 Pa for 2 s, then N2H4 at 100 Pa for 10 s, each followed by 5 s in vacuum.", "method": {"slab": "The slab was cut from the crystal at rev-vdW-DF2's lattice (a = 3.149 Å), and is 6.7 Å thick, with its lowest 50% of atoms held.", "dft": "Plane-wave PAW DFT in our DFT code. Each adsorbed fragment and each step was calculated alone on a slab about 11 to 14 Å wide. Learned potentials proposed poses and paths, and rev-vdW-DF2 gave the structures and the adsorbates' harmonic vibrations. r²SCAN+rVV10, optB88-vdW and RPBE are single points on those. optB88-vdW is close kin to rev-vdW-DF2, so their agreement shows little. RPBE has no dispersion, and can leave a molecule unbound on those structures, which acts as a false barrier to its landing, so its kinetics means little for bulky precursors.", "network": "The steps were listed by rule: the loss of each ligand, the scissions of small fragments, chosen transfers of H and of ligands, and the ways to volatile products. A step outside that list may be faster. A metal complex or silane that any of our cycles doses is taken only in the pose in which it lands, even where a step makes it on the face. Some have a form that is lower by 0.2 to about 2 eV, so such a step can be far too slow.", "rates": "Harmonic transition-state theory, on the adsorbates' own modes less a saddle's lowest, with those under 50 cm⁻¹ raised to that, and ideal gases with their full entropy. There's no tunnelling, and equivalent paths count once. Diffusion and a molecule's landing in its adsorbed state are assumed to have no barrier. An atom joins or leaves a solid, with no barrier, as a bare adatom. On a flat face a lone one usually lies well above the solid, so the last ligand may leave more easily at a real step or island. A metal atom can also do so with one of the face's O, as at a kink, and in a further run with one halogen. Either can give etching, which may or may not be real. Where DFT's layers of a compound film's own elements, or of Al or Zn, gather into islands, atoms also pass straight between those and the solids, which can speed etching as well as growth, though a step's values are a lone adatom's. Other atoms first have to leave theirs.", "simulation": "Our own mean-field rate equations, with 15 sites a nm² and nothing fitted to measurements, ran from the clean face for up to 100 cycles. Residues can go on building up for thousands, so even a growth that isn't marked as still changing may later fall, or stop. By-products never return, one with a metal, Si or B but no C or H leaves no faster than its vapour pressure in that functional allows (where it isn't also a reactant, and the calculated solids and 100 Pa of O2 can make it up; RPBE's is often many powers of ten above the others', and can give false etching), and the face keeps its structure. In a cycle, residues stay on top and block the face, and a solid that their chemical potentials favour is only noted. The precursor was also run by itself, on the steps that all its cycles on this face share, and once more with its metal's carbides, nitrides, oxides and phosphides free to grow and one atomic layer of the film within reach. Any carbon of its own can also become graphite, with no barrier, in a third such run, and in no other. In those three its own O, and its N except on a nitride, are crowded as its other fragments are. No other solid has a surface of its own, so the model can miss the growth of an oxide that ends a real window. The cycles ended sooner only where they repeated exactly, or were very slow to integrate. Any others are marked as still changing if their deposit varied by over 5% plus 0.005 atoms a nm² in the last 30, unless they swing. A swing's mean can depend on the time steps. Bare foreign adatoms that are under 1e-20 a site name no solid, unless the face also holds islands of them, or bare carbon chains.", "crowding": "A fragment's binding weakens as in DFT's layers of it, or of one with the same two or more atoms other than H, and steeply beyond the densest, which a small cell can make too sharp for a large ligand. Any other, and NH3, is raised by the layer's spreading pressure times its van der Waals footprint, and if it's volatile by at most its binding. Any attraction in DFT's layers is left out, unless single atoms gather into islands. A gas with a calculated vapour pressure counts as volatile above 1e-4 Pa, a sharp switch that can itself start or stop the growth. Only this cycle's own layers lend their curves, so another cycle on this face may crowd the same fragment differently. A molecule that may lie on top of the layer takes almost no room, so one that evaporates slowly can pile up past a layer. A metal complex's saddle is raised as its reactants are, and any other by the mean of its two sides. There are no hydrogen bonds between unlike species, so NH3 and H2O are hindered too much. In 5678 of our rev-vdW-DF2 calculations of a fragment or a saddle in a layer of another, made after this rule was chosen, the mean rise was 0.52 eV, and 0.80 eV by this rule, whose mean error was 0.50 eV (77% of the rises' mean size). 40% of those layers were of O, CO, Cl or F, and 75% on pure metals. A full layer can jam, since a step's products need their whole size in it, which can give a false lack of growth. Growth can be very sensitive to those sizes: making one residue 7% smaller cut one cycle's a hundredfold, and giving fragments that differ only in H their own sizes, in place of one, moved some onsets by over 200 K, in several functionals alike. The model also assumes that H crowds only H, that bare metal atoms crowd only each other, that a co-reactant's own O, N, halogen, Si, B, Al or Zn species crowd only each other (but for O beside a halide or oxide precursor), and that all the rest crowd each other. In DFT's layers those groups do crowd each other. The assumption stands in for a real layer's defects and for reactions on top of it, so the groups' amounts can add up to more than a real face holds. One further run has a single group."}, "checks_against_measurements": ["This model missed our pass mark against published processes (70% of each outcome right, and temperatures within 50 K, better than guessing their median and 75% in order). So did an earlier version, whose cases guided its changes. It ran at its own doses, on flat faces, and is fitted to no case, but wasn't built blind to any. Growth counted, self-limited or not, at any temperature that the paper tried, unless one foreign solid stayed favoured. The figures are rev-vdW-DF2's. Its new cases are too few for a pass. Of 6 processes that grew the metal, it grew it in 3, but all of those are just old cases with one more dose. In 6 that grew an oxide or a nitride, it grew no metal, but nothing else either. For 7 precursors, its temperatures of decomposition were a mean 219 K from the published ones (42% of the absolute temperature; +162 K with its sign), or 120 K (23%; +40 K) if their carbon can become graphite, against 85 K for guessing their median. Many of the published ones are only upper bounds, and one is disputed. On the old cases, which are no test of the changes, it grew the metal in 19 of the 24 that did (RPBE in 4, and rev-vdW-DF2 in 2 if every adsorbate crowds every other), and wrongly in 3 of the 11 that didn't. It was off by 78 K (16%; +58 K) in 18 lowest reported temperatures of growth, against 47 K for guessing, and by 267 K (50%; +255 K) in 8 of decomposition, or 126 K (24%; +37 K) with graphite, against 86 K. Temperatures outside 50 to 650 °C count as those ends, and without graphite 9 of the 15 precursors didn't decompose below 650 °C. Most of the processes that grew the metal burn the ligands of Ru, Rh or Ir, and none confirms the model's growth from a chloride, or of a silicide or an aluminide.", "Against the tabulated enthalpies of 26 whole reactions of 12 precursors (halides, carbonyls and RuO₄), for each molecule of precursor, the mean absolute error was 1.57 eV (47% of the mean size) in rev-vdW-DF2, 1.59 (47%) in r²SCAN+rVV10, 1.94 (57%) in optB88-vdW and 1.76 (52%) in RPBE. Every one was too far uphill in every method, so the methods' spread doesn't show this error. VASP repeated three of them in all but RPBE, and was a further 0.05 to 0.36 eV uphill (2% to 13% of the error). In rev-vdW-DF2, 93 differences between them of over 0.3 eV (5.1 on average) were 15% off, and 95% had the right sign. So rev-vdW-DF2 missed our pass mark (0.5 eV and 15%). For 3 that burn two precursors' ligands, the mean absolute error was 5.53 eV (8.9% of the mean size) in rev-vdW-DF2, 4.46 (7.1%) in r²SCAN+rVV10, 5.67 (9.1%) in optB88-vdW and 4.88 (7.8%) in RPBE. So rev-vdW-DF2 missed our pass mark (the same).", "Against 15 barriers of small molecules on Ru, Rh, Ir and NiAl, derived from measurements (three are those of functionals that match molecular beams, one of them RPBE), the mean absolute error was 0.41 eV (46% of the mean size) in rev-vdW-DF2, 0.50 (55%) in r²SCAN+rVV10, 0.35 (39%) in optB88-vdW and 0.16 (18%) in RPBE. On average rev-vdW-DF2 put the 7 from the gas 0.56 eV (77%) too low, the 5 splittings on the surface 0.29 eV (31%) too low and the 3 recombinations 0.28 eV (22%) too high. In rev-vdW-DF2, 29 differences between them of over 0.2 eV (0.87 on average) were 58% off, and 86% had the right sign. So rev-vdW-DF2 missed our pass mark (0.2 eV and 25%, with differences under 50% off and 85% right in sign). RPBE met it. Trends between faces are barely tested. No measured case had a halogen, a precursor or a large ligand, or was on Mo or a silicide.", "Against 9 binding energies of H, O and small molecules on Ru, Rh and Ir, derived from measurements, the mean absolute error was 0.33 eV (29% of the mean size) in rev-vdW-DF2, 0.49 (43%) in r²SCAN+rVV10, 0.33 (29%) in optB88-vdW and 0.29 (25%) in RPBE. In rev-vdW-DF2, all of them were too strong. RPBE's error is mostly that of NH₃ and two alkanes, which it binds too weakly or not at all. In rev-vdW-DF2, 7 differences between them of over 0.2 eV (0.61 on average) were 25% off, and 100% had the right sign. So rev-vdW-DF2 missed our pass mark (0.2 eV and 25%, with differences under 50% off and 85% right in sign). Trends between faces are barely tested. No measured case had a halogen, a precursor or a large ligand, or was on Mo or a compound."], "this_network": {"fragments": 39, "steps": {"with a saddle": 64, "with no saddle on their lowest proposed path": 1, "with an estimated top": 1, "dropped, since a fragment of theirs falls apart by itself": 1}, "layers": 9}, "how_steps_are_given": "Each functional's list is the reaction energy and the barrier (electronic, in eV), and log10 of the rate constant per second at 200, 300 and 400 °C. All are for the bare face, and count from reactants that lie apart, so crowding changes them. A rate is the constant times each reactant's coverage, and a landing's is for one site at its dose's pressure. The bonds and the prefactor are rev-vdW-DF2's, and the prefactor goes with the electronic barrier at 300 °C. The lists of fastest steps rank only scissions, chosen transfers and desorption, and not additions or most other reverse steps, which may be faster.", "cycle": {"simulation": "rev-vdW-DF2's at 400 °C", "outcome": "no growth of Mo, with solid MoN favoured", "route": "A closed route for one unit of film, which doesn't run at any useful rate. It's pieced together from the commonest steps in any of that simulation's cycles, with a preference for taking up a co-reactant and for ordinary by-products.", "net": {"reaction": "MoO2F2(g) + 3/2 N2H4(g) → Mo(s) + 3/2 N2(g) + 2 H2O(g) + 2 HF(g)", "electronic energy, and free energy at 200, 300 and 400 °C with each gas at 1 bar, in eV": {"rev-vdW-DF2": [0.11, -2.06, -2.46, -2.87], "r²SCAN+rVV10": [0.14, -2.02, -2.43, -2.84], "optB88-vdW": [0.28, -1.89, -2.3, -2.7], "RPBE": [0.11, -2.05, -2.46, -2.87]}, "agreement": "The functionals agree on the sign at 300 °C, where they differ by up to 0.16 eV, or 7% of its mean size.", "by_other_methods": {"about": "Enthalpy at 298 K, partly from measurement. The gases and the solid's free atoms are in each method, in Gaussians, with rev-vdW-DF2's vibrations. The atoms condense by their elements' measured enthalpies of sublimation (CRC Handbook, 2000), and a compound forms from its elements in rev-vdW-DF2. It has no spin–orbit coupling, whose lowering of a heavy atom would put deposition further downhill. No rate or simulation uses it. Against the tabulated enthalpies of 12 reductions of gaseous halides and oxides by H₂, the mean absolute error was 0.46 eV (20% of the mean size) in ωB97M-V, 0.55 (23%) in ωB97M(2) and 0.35 (15%) in CCSD(T). So ωB97M-V missed our pass mark (0.5 eV and 15%). On the 26 reactions by which the slabs' methods were checked, the mean absolute error was 0.72 eV (21% of the mean size) in ωB97M-V, 0.85 (25%) in ωB97M(2) and 0.32 (9.4%) in CCSD(T). On the 3 that burn ligands, the mean absolute error was 1.68 eV (2.7% of the mean size) in ωB97M-V, 1.68 (2.7%) in ωB97M(2) and 0.32 (2.1%) in CCSD(T) (on the 1 that gave a value). No scored case had Rh or Ir.", "enthalpy_at_25_°C_eV": {"CCSD(T)": -2.36, "ωB97M-V": -2.32, "ωB97M(2)": -1.72}}}, "doses": [{"dose": "MoO2F2", "sum": "MoO2F2(g) → Mo(s) + 2 F* + 2 O*", "steps": [{"step": "MoO2F2(g) → MoO2F2*", "rev-vdW-DF2": [-4.05, 0.0, 3.8, 3.8, 3.7], "r²SCAN+rVV10": [-4.54, 0.0, 3.8, 3.8, 3.7], "optB88-vdW": [-4.08, 0.0, 3.8, 3.8, 3.7], "RPBE": [-2.51, 0.0, 3.8, 3.8, 3.7]}, {"step": "MoO2F2* → MoO2F* + F*", "rev-vdW-DF2": [-0.27, 0.45, 8.3, 9.2, 9.7], "r²SCAN+rVV10": [-0.36, 0.43, 8.5, 9.3, 9.9], "optB88-vdW": [-0.27, 0.42, 8.7, 9.4, 10.0], "RPBE": [-0.16, 0.48, 8.0, 8.9, 9.5], "bonds_at_the_saddle": "Mo–F 2.96 Å", "log10_prefactor": 13.1}, {"step": "MoO2F* → MoOF* + O*", "rev-vdW-DF2": [-0.43, 0.25, 10.0, 10.4, 10.8], "r²SCAN+rVV10": [-0.43, 0.22, 10.3, 10.7, 11.0], "optB88-vdW": [-0.46, 0.22, 10.3, 10.7, 11.0], "RPBE": [-0.49, 0.2, 10.5, 10.9, 11.1], "bonds_at_the_saddle": "Mo–O 2.97 Å", "log10_prefactor": 12.6}, {"step": "MoOF* → MoF* + O*", "rev-vdW-DF2": [-0.1, 0.67, 5.5, 6.8, 7.6], "r²SCAN+rVV10": [-0.15, 0.67, 5.6, 6.8, 7.7], "optB88-vdW": [-0.11, 0.65, 5.8, 7.0, 7.9], "RPBE": [-0.21, 0.56, 6.7, 7.7, 8.5], "bonds_at_the_saddle": "Mo–O 3.62 Å", "log10_prefactor": 12.7}, {"step": "MoF* → Mo* + F*", "rev-vdW-DF2": [0.16, 0.58, 6.5, 7.6, 8.3], "r²SCAN+rVV10": [0.12, 0.62, 6.1, 7.2, 8.0], "optB88-vdW": [0.13, 0.55, 6.8, 7.8, 8.5], "RPBE": [0.41, 0.72, 5.0, 6.3, 7.3], "bonds_at_the_saddle": "Mo–F 2.80 Å", "log10_prefactor": 12.7}, {"step": "Mo* → Mo(s)", "reaction_energy_eV": {"rev-vdW-DF2": -1.12, "r²SCAN+rVV10": -1.18, "optB88-vdW": -1.03, "RPBE": -0.99}}]}, {"dose": "N2H4", "sum": "3/2 N2H4(g) + 2 F* + 2 O* → 3/2 N2(g) + 2 H2O(g) + 2 HF(g)", "steps": [{"step": "N2H4(g) → N2H4*", "times": "3/2", "rev-vdW-DF2": [-1.73, 0.0, 5.2, 5.1, 5.1], "r²SCAN+rVV10": [-1.88, 0.0, 5.2, 5.1, 5.1], "optB88-vdW": [-1.71, 0.0, 5.2, 5.1, 5.1], "RPBE": [-0.91, 0.0, 5.2, 5.1, 5.1]}, {"step": "N2H4* → NH2NH* + H*", "times": "3/2", "rev-vdW-DF2": [-1.25, 0.58, 8.2, 9.0, 9.6], "r²SCAN+rVV10": [-1.34, 0.59, 8.1, 8.9, 9.5], "optB88-vdW": [-1.24, 0.63, 7.7, 8.6, 9.2], "RPBE": [-1.12, 0.69, 7.0, 8.0, 8.7], "bonds_at_the_saddle": "N–H 1.30 Å", "log10_prefactor": 14.1}, {"step": "NH2NH* → NHNH* + H*", "times": "3/2", "rev-vdW-DF2": [-0.79, 0.97, 5.1, 6.6, 7.6], "r²SCAN+rVV10": [-0.88, 1.0, 4.8, 6.3, 7.4], "optB88-vdW": [-0.76, 1.02, 4.6, 6.1, 7.3], "RPBE": [-0.65, 1.1, 3.8, 5.5, 6.7], "bonds_at_the_saddle": "N–H 1.45 Å", "log10_prefactor": 15.1}, {"step": "NHNH* → 2 NH*", "times": "3/2", "rev-vdW-DF2": [-2.44, 0.22, 11.5, 11.9, 12.1], "r²SCAN+rVV10": [-2.61, 0.25, 11.3, 11.7, 12.0], "optB88-vdW": [-2.48, 0.2, 11.8, 12.1, 12.3], "RPBE": [-2.42, 0.23, 11.4, 11.8, 12.1], "bonds_at_the_saddle": "N–N 1.80 Å", "log10_prefactor": 13.9}, {"step": "NH* → H* + N*", "times": "3", "rev-vdW-DF2": [-0.2, 1.16, 2.6, 4.5, 5.9], "r²SCAN+rVV10": [-0.25, 1.21, 2.1, 4.1, 5.5], "optB88-vdW": [-0.2, 1.22, 2.0, 4.0, 5.4], "RPBE": [-0.2, 1.19, 2.4, 4.3, 5.7], "bonds_at_the_saddle": "N–H 1.30 Å", "log10_prefactor": 14.8}, {"step": "2 N* → N2*", "times": "3/2", "rev-vdW-DF2": [1.97, 2.59, -13.7, -8.9, -5.6], "r²SCAN+rVV10": [2.1, 2.78, -15.8, -10.7, -7.0], "optB88-vdW": [2.07, 2.63, -14.1, -9.3, -5.8], "RPBE": [2.01, 2.6, -13.8, -9.0, -5.6], "bonds_at_the_saddle": "N–N 1.82 Å", "log10_prefactor": 13.8}, {"step": "N2* → N2(g)", "times": "3/2", "rev-vdW-DF2": [1.61, 1.61, -0.6, 2.4, 4.4], "r²SCAN+rVV10": [1.8, 1.8, -2.6, 0.7, 3.0], "optB88-vdW": [1.5, 1.5, 0.6, 3.3, 5.2], "RPBE": [0.78, 0.78, 8.3, 9.7, 10.6], "log10_prefactor": 16.5}, {"step": "H* + O* → OH*", "times": "6", "rev-vdW-DF2": [1.12, 1.76, -4.9, -1.6, 0.7], "r²SCAN+rVV10": [1.17, 1.86, -5.9, -2.5, 0.0], "optB88-vdW": [1.12, 1.82, -5.4, -2.1, 0.3], "RPBE": [1.11, 1.74, -4.6, -1.4, 0.8], "bonds_at_the_saddle": "O–H 1.16 Å", "log10_prefactor": 13.9}, {"step": "OH* + F* → HF* + O*", "times": "2", "rev-vdW-DF2": [0.56, 0.56, 8.2, 9.0, 9.6], "r²SCAN+rVV10": [0.71, 0.71, 6.9, 7.9, 8.7], "optB88-vdW": [0.62, 0.62, 7.7, 8.6, 9.2], "RPBE": [0.35, 0.44, 9.2, 9.9, 10.3], "bonds_at_the_saddle": "F–H 1.14 Å, H–O 1.24 Å", "log10_prefactor": 13.9}, {"step": "2 OH* → H2O* + O*", "times": "2", "rev-vdW-DF2": [0.32, 0.55, 8.0, 8.9, 9.5], "r²SCAN+rVV10": [0.41, 0.61, 7.4, 8.4, 9.1], "optB88-vdW": [0.34, 0.58, 7.7, 8.6, 9.2], "RPBE": [0.06, 0.52, 8.4, 9.2, 9.7], "bonds_at_the_saddle": "O–H 1.19 Å, H–O 1.23 Å", "log10_prefactor": 13.7}, {"step": "H2O* → H2O(g)", "times": "2", "rev-vdW-DF2": [0.68, 0.68, 8.4, 9.4, 10.2], "r²SCAN+rVV10": [0.79, 0.79, 7.2, 8.5, 9.3], "optB88-vdW": [0.69, 0.69, 8.3, 9.4, 10.1], "RPBE": [0.29, 0.29, 12.5, 12.9, 13.1], "log10_prefactor": 15.4}, {"step": "HF* → HF(g)", "times": "2", "rev-vdW-DF2": [0.32, 0.32, 10.9, 11.4, 11.7], "r²SCAN+rVV10": [0.41, 0.41, 9.9, 10.6, 11.0], "optB88-vdW": [0.32, 0.32, 10.8, 11.3, 11.6], "RPBE": [0.05, 0.05, 13.0, 13.1, 13.1], "log10_prefactor": 14.2}]}]}, "competing_reactions": {"fastest_steps_of_each_reactant_and_ligand": {"MoO2F2*": [{"step": "MoO2F2* → MoOF2* + O*, with no saddle by assumption", "note": "Many starts of MoO2F2* fell apart as they relaxed on the learned potential PET-MAD, so the simulation lets it split and rejoin with no saddle, beside any path that has one. DFT didn't test that.", "reaction_energy_eV": {"rev-vdW-DF2": -0.38, "r²SCAN+rVV10": -0.44, "optB88-vdW": -0.4, "RPBE": -0.38}}, {"step": "MoO2F2* → MoOF2* + O*", "rev-vdW-DF2": [-0.38, 0.22, 10.5, 10.9, 11.2], "r²SCAN+rVV10": [-0.44, 0.19, 10.8, 11.2, 11.4], "optB88-vdW": [-0.4, 0.18, 10.9, 11.2, 11.4], "RPBE": [-0.38, 0.19, 10.8, 11.2, 11.4], "bonds_at_the_saddle": "Mo–O 2.65 Å", "log10_prefactor": 12.8}, {"step": "MoO2F2* → MoO2F* + F*", "values": "as above"}, {"step": "MoO2F2* → MoO2F2(g)", "rev-vdW-DF2": [4.05, 4.05, -24.8, -17.4, -12.2], "r²SCAN+rVV10": [4.54, 4.54, -30.0, -21.7, -15.9], "optB88-vdW": [4.08, 4.08, -25.1, -17.6, -12.4], "RPBE": [2.51, 2.51, -8.3, -3.8, -0.7], "log10_prefactor": 18.3}], "N2H4*": [{"step": "N2H4* → 2 NH2*", "rev-vdW-DF2": [-2.65, 0.28, 11.2, 11.6, 11.9], "r²SCAN+rVV10": [-2.78, 0.39, 10.0, 10.7, 11.1], "optB88-vdW": [-2.7, 0.24, 11.6, 12.0, 12.2], "RPBE": [-2.57, 0.27, 11.3, 11.7, 12.0], "bonds_at_the_saddle": "N–N 1.79 Å", "log10_prefactor": 14.1}, {"step": "N2H4* → NH2NH* + H*", "values": "as above"}, {"step": "N2H4* + O* → NH2NH* + OH*", "rev-vdW-DF2": [-0.13, 0.69, 6.7, 7.7, 8.5], "r²SCAN+rVV10": [-0.17, 0.74, 6.1, 7.3, 8.1], "optB88-vdW": [-0.13, 0.7, 6.5, 7.6, 8.4], "RPBE": [-0.02, 0.72, 6.3, 7.4, 8.2], "bonds_at_the_saddle": "N–H 1.39 Å, H–O 1.14 Å", "log10_prefactor": 13.7}, {"step": "N2H4* → N2H4(g)", "rev-vdW-DF2": [1.73, 1.73, -0.6, 2.5, 4.6], "r²SCAN+rVV10": [1.88, 1.88, -2.1, 1.2, 3.5], "optB88-vdW": [1.71, 1.71, -0.3, 2.6, 4.7], "RPBE": [0.91, 0.91, 8.2, 9.7, 10.7], "log10_prefactor": 17.7}]}, "the_precursor_alone": {"about": "One dose and purge of the precursor on the clean face at 400 °C, in rev-vdW-DF2's simulation.", "gases_given_off_less_taken_up_per_nm2": {"MoO2F2(g)": -9.6, "MoOF4(g)": 4.5, "MoOF3(g)": 0.37, "MoF5(g)": 0.014}, "left_on_each_nm2": {"O*": 14}, "doubt": "For its gases to leave at 400 °C, the model's crowding has to weaken their binding: MoOF4's by at least 1.1 eV and MoOF3's by at least 1.5 eV. On a real face they may stay, or react in another way.", "one_of_its_routes": "MoO2F2(g) → 1/2 Mo(s) + 1/2 MoOF4(g) + 3/2 O*", "steps": [{"step": "MoO2F2(g) → MoO2F2*", "values": "as above"}, {"step": "MoO2F2* → MoOF2* + O*, with no saddle by assumption", "values": "as above"}, {"step": "MoOF2* → MoF2* + O*", "times": "1/2", "rev-vdW-DF2": [-0.71, 0.24, 9.9, 10.3, 10.6], "r²SCAN+rVV10": [-0.76, 0.24, 9.9, 10.4, 10.7], "optB88-vdW": [-0.73, 0.22, 10.1, 10.5, 10.8], "RPBE": [-0.63, 0.23, 10.0, 10.4, 10.7], "bonds_at_the_saddle": "Mo–O 2.72 Å", "log10_prefactor": 12.4}, {"step": "MoF2* → MoF* + F*", "times": "1/2", "rev-vdW-DF2": [0.3, 0.93, 4.0, 5.7, 6.9], "r²SCAN+rVV10": [0.25, 0.94, 3.9, 5.6, 6.8], "optB88-vdW": [0.3, 0.93, 4.0, 5.7, 7.0], "RPBE": [0.15, 0.79, 5.5, 6.9, 8.0], "bonds_at_the_saddle": "Mo–F 2.29 Å", "log10_prefactor": 13.9}, {"step": "MoF* → Mo* + F*", "times": "1/2", "values": "as above"}, {"step": "MoOF2* + F* → MoOF3*", "times": "1/2", "rev-vdW-DF2": [0.16, 0.6, 5.6, 6.7, 7.5], "r²SCAN+rVV10": [0.23, 0.61, 5.5, 6.6, 7.5], "optB88-vdW": [0.16, 0.58, 5.9, 6.9, 7.7], "RPBE": [0.0, 0.64, 5.2, 6.4, 7.2], "bonds_at_the_saddle": "Mo–F 2.38 Å", "log10_prefactor": 12.0}, {"step": "MoOF3* + F* → MoOF4*, with no saddle by assumption", "times": "1/2", "note": "Many starts of MoOF4* fell apart as they relaxed on the learned potential PET-MAD, so the simulation lets it split and rejoin with no saddle, beside any path that has one. DFT didn't test that.", "reaction_energy_eV": {"rev-vdW-DF2": 0.59, "r²SCAN+rVV10": 0.57, "optB88-vdW": 0.61, "RPBE": 0.79}}, {"step": "MoOF4* → MoOF4(g)", "times": "1/2", "rev-vdW-DF2": [3.61, 3.61, -20.1, -13.5, -8.9], "r²SCAN+rVV10": [4.19, 4.19, -26.3, -18.6, -13.3], "optB88-vdW": [3.7, 3.7, -21.1, -14.4, -9.7], "RPBE": [2.01, 2.01, -3.1, 0.5, 3.0], "log10_prefactor": 18.2}, {"step": "Mo* → Mo(s)", "times": "1/2", "values": "as above"}]}, "by_thermodynamics": {"about": "Each reactant's most favourable overall reaction by itself or with the film, whatever its rate, among the calculated solids and this network's gases, by rev-vdW-DF2's free energy at 300 °C.", "MoO2F2": {"reaction": "1/4 Mo(s) + MoO2F2(g) → 3/4 MoO2(s) + 1/2 MoOF4(g)", "electronic energy, and free energy at 200, 300 and 400 °C with each gas at 1 bar, in eV": {"rev-vdW-DF2": [-1.27, -0.66, -0.54, -0.43], "r²SCAN+rVV10": [-1.52, -0.92, -0.8, -0.68], "optB88-vdW": [-1.39, -0.78, -0.66, -0.55], "RPBE": [-0.26, 0.34, 0.46, 0.58]}, "agreement": "The functionals disagree on the sign at 300 °C, where they differ by up to 1.26 eV, or 205% of its mean size."}, "N2H4": {"reaction": "4 Mo(s) + N2H4(g) → 2 Mo2N(s) + 2 H2(g)", "electronic energy, and free energy at 200, 300 and 400 °C with each gas at 1 bar, in eV": {"rev-vdW-DF2": [-2.49, -3.43, -3.52, -3.62], "r²SCAN+rVV10": [-2.29, -3.23, -3.32, -3.42], "optB88-vdW": [-2.59, -3.53, -3.63, -3.73], "RPBE": [-1.28, -2.22, -2.32, -2.42]}, "agreement": "The functionals agree on the sign at 300 °C, where they differ by up to 1.31 eV, or 41% of its mean size."}}, "decomposition_in_the_gas": {"method": "Single points in Gaussian bases in our DFT code, on PBE0-D3(BJ) structures, for the single steps that a search with the learned potential OrbMol-v2 found likeliest. Saddles have transition-state theory's rates, and bonds that break without one a ceiling, from rejoining at every collision. The rates are for 10 Pa of the vapour in 100 Pa of N2, and are forward ones alone, so less is lost where the products rejoin. Surfaces, chains and routes of several steps aren't counted, and can be far faster. Against 5 measured rates of silanes' and aluminium alkyls' eliminations at high pressure, the rates were off by a mean factor of 18.1 in ωB97M-V, 19.8 in PBE0-D3(BJ) and 86.0 in r²SCAN-D4. As free-energy barriers, in ωB97M-V, 8 differences between them of over 0.2 eV (0.68 on average) were 29% off, and 100% had the right sign. So ωB97M-V missed our pass mark (tenfold, with differences under 50% off and 85% right in sign). No transition metal's rate was checked, nor the slowing at low pressure. These rates aren't in the simulation.", "MoO2F2": {"fastest_at_400_°C": "MoO2F2 → MoO2F + F", "log10 of a ceiling on the calculated channels' forward rate per second at 200, 300 and 400 °C": {"ωB97M-V": [-42.4, -32.4, -25.4], "PBE0-D3(BJ)": [-42.2, -32.2, -25.2], "r²SCAN-D4": [-44.9, -34.4, -27.0], "ωB97M(2)": [-42.9, -32.7, -25.7], "CCSD(T)": [-42.1, -32.1, -25.1]}}, "N2H4": {"fastest_at_400_°C": "N2H4 → 2 NH2", "doubts": ["The total lacks N2H4 → NHNH + H2, which has no rate but may be faster."], "log10 of a ceiling on the calculated channels' forward rate per second at 200, 300 and 400 °C": {"ωB97M-V": [-16.7, -11.6, -8.0], "PBE0-D3(BJ)": [-16.1, -11.1, -7.6], "r²SCAN-D4": [-13.5, -9.0, -5.9], "ωB97M(2)": [-16.8, -11.7, -8.1], "CCSD(T)": [-15.6, -10.7, -7.3]}}}}, "simulated_growth": {"about": "Simulated every 25 °C. Growth is the metal's atoms a nm² in the last cycle, and counts from 0.15. It's unlimited, as in chemical vapour deposition, if it's over 30 or if a dose of the precursor by itself still deposits over a quarter as much after 200 to 1,900 s of it, on the shared steps, which lack any traps or routes that this cycle's add. That deposit may then still be changing, by tenfold or more. What one reactant deposits otherwise is named at about that share, and etching is a net loss of the metal. Such rates assume an endless supply of gas. Self-limited growth needn't be saturated, since the cycle may clear the residues that stop a reactant by itself. A window is where growth is self-limited, the metal's share of the deposit is within 9 at.% of the film's, the precursor doesn't go on depositing with its residues, and no foreign solid is named. One is named only if it's favoured at the end of every dose (in unlimited growth, of the precursor's), among the elements and the incomplete set of compounds, nearly all binary, that were calculated. The face also has to hold over one atom a nm² of each of its foreign elements, even if only in whole ligands, so a solid may be favoured within a window too. Of several, the one that gains most for each of its atoms is named, though another may be more stable. All four functionals put every checked deposition from a halide, a carbonyl or RuO4 too far uphill, by about half of its enthalpy's mean size, so a lack of growth, or etching, may be false even where they agree.", "doubt": "Near or below the simulated amounts of NH*, N* and O*, DFT's layers rebuild the face or react, so their saturation is unsure, and a real face may go on reacting.", "rev-vdW-DF2": {"outcomes": {"50 to 400 °C": "no growth of Mo, with solid MoN favoured", "425 to 650 °C": "no growth of Mo, with solid MoO2 favoured"}, "°C": [100, 150, 200, 250, 300, 350, 400], "Mo in a cycle": [0, 0.0089, 0, 0, 0, 0, 0], "Mo from the precursor alone": [0, 0.013, 0, 0, 0, 0, 0], "at_400_°C_where_the_cycles_give_no_growth": {"left_on_each_nm2": {"O*": 14, "N*": 9.2}}}, "r²SCAN+rVV10": {"outcomes": {"50 to 450 °C": "no growth of Mo, with solid MoN favoured", "475 to 650 °C": "no growth of Mo, with solid MoO2 favoured"}, "°C": [100, 150, 200, 250, 300, 350, 400], "Mo in a cycle": [0, 0, 0, 0, 0, 0, 0], "Mo from the precursor alone": [0, 0, 0.015, 0, 0, 0, 0], "at_400_°C_where_the_cycles_give_no_growth": {"left_on_each_nm2": {"O*": 14, "N*": 11}, "most_limiting_step": "The face is still slowly filling with O, of which the doses remove less than they bring."}}, "optB88-vdW": {"outcomes": {"50 to 375 °C": "no growth of Mo, with solid MoN favoured", "400 to 650 °C": "no growth of Mo, with solid MoO2 favoured"}, "°C": [100, 150, 200, 250, 300, 350, 400], "Mo in a cycle": [0, 0.0056, 0, 0, 0, 0, 0], "Mo from the precursor alone": [0, 0.007, 0.0098, 0, 0, 0, 0], "at_400_°C_where_the_cycles_give_no_growth": {"left_on_each_nm2": {"O*": 14, "N*": 8.5}, "most_limiting_step": "The face is still slowly filling with O, of which the doses remove less than they bring."}}, "RPBE": {"outcomes": {"50 °C": "no growth of Mo, with solid Mo2N favoured", "75 to 175 °C": "no growth of Mo, with solid MoN favoured", "200 to 225 °C": "no growth of Mo", "250 °C": "no growth of Mo, with solid Mo2N favoured", "275 to 525 °C": "no growth of Mo", "550 to 650 °C": "etching"}, "°C": [100, 150, 200, 250, 300, 350, 400], "Mo in a cycle": [0, 0, 0, 0, 0, 0, 0], "Mo from the precursor alone": [0.0082, 0, 0, 0, 0, 0, 0], "still_changing_in_the_last_cycle": "50 °C", "at_400_°C_where_the_cycles_give_no_growth": {"left_on_each_nm2": {"O*": 14, "N*": 8.0}}}, "rev-vdW-DF2, if every adsorbate crowds every other": {"50 to 75 °C": "no growth of Mo", "100 to 225 °C": "no growth of Mo, with solid MoN favoured", "250 to 650 °C": "no growth of Mo, with solid MoO2 favoured"}, "rev-vdW-DF2, if a metal atom can join or leave the film with one halogen, as at a kink": {"50 to 400 °C": "no growth of Mo, with solid MoN favoured", "425 to 650 °C": "no growth of Mo, with solid MoO2 favoured"}}, "one_simulated_cycle": {"about": "Cycle 100 of rev-vdW-DF2's simulation at 400 °C, on each nm². Only the largest amounts are given.", "doses": [{"dose": "MoO2F2", "gases_given_off_less_taken_up": {"N2(g)": 0.3}, "left_after_its_purge": {"O*": 14, "N*": 8.6}}, {"dose": "N2H4", "gases_given_off_less_taken_up": {"H2(g)": 7.8, "N2H4(g)": -3.9, "N2(g)": 3.6}, "left_after_its_purge": {"O*": 14, "N*": 9.2}}]}, "simulated_window_up_to_400_°C": {"rev-vdW-DF2": "none", "r²SCAN+rVV10": "none", "optB88-vdW": "none", "RPBE": "none", "agreement": "No functional has one.", "rev-vdW-DF2, if every adsorbate crowds every other": "none", "rev-vdW-DF2, if a metal atom can join or leave the film with one halogen, as at a kink": "none"}}